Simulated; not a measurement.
{"formula": "ZnBe3Te4", "space_group": "P-43m", "property": "piezoelectric response", "method": {"name": "r²SCAN, from the Berry phases and stresses of strained cells, the Born charges and the vibrations at Γ, at 0 K", "program": "dft", "known_error": "In our tests of r²SCAN on three crystals like wurtzite, d₃₃ was 2 to 20% from the measured one, and a soft crystal's coefficients, or those whose electrons' and atoms' parts largely cancel, can be much further off."}, "notes": ["The coefficients are the independent ones of one domain, in Voigt's notation, with x along a and y in the plane of a and b. e is for a held strain, and d for a free crystal.", "The values leave out spin–orbit coupling.", "The remaining notes are on the crystal's structure and ground state.", "The gap in r²SCAN is typically 20 to 30% too narrow, by our tests.", "With spin–orbit coupling a gap in r²SCAN is usually too narrow, so it needn't be nearer the real one than the gap without."], "caution": "Some of these results are doubtful; see the notes after them.", "values": {"largest_longitudinal_e_C_per_m2": 0.22, "largest_longitudinal_d_pC_per_N": 2.4, "largest_shear_d_pC_per_N": 4.2, "size_of_hydrostatic_d_pC_per_N": 0.0, "largest_longitudinal_g_mV_m_per_N": 30.7, "largest_thickness_coupling_k2_percent": 0.5, "largest_shear_thickness_coupling_k2_percent": 1.0, "largest_clamped_film_e31f_C_per_m2": 0.19, "largest_harvesting_figure_GPa": 0.5, "e_C_per_m2": {"e14": -0.19}, "d_pC_per_N": {"d14": -4.2}, "elastic_constants_GPa": {"C11": 92.0, "C12": 39.2, "C44": 45.5}}, "structure": {"cell": {"a": 5.777}, "sites": [["Zn", "1a", 0, 0, 0], ["Be", "3c", 0, 0.5, 0.5], ["Te", "4e", 0.2595, 0.2595, 0.2595]], "relaxed_in": "r²SCAN", "starting_structure": "a calculated one, made by putting other elements into a structure from the Materials Project or the Crystallography Open Database and relaxing it with the learned potential PET-OMat"}, "ground_state": {"method": "r²SCAN", "program": "dft", "energy_above_hull_meV_per_atom": 17, "magnetic_order": "none"}, "notes_on_the_results": {"notes": ["The longitudinal e is largest in size along [111], at −0.22 C/m². Of that, −0.68 comes from the electrons with the atoms held, and +0.46 from the atoms' shifts, to which the vibration at 420 cm⁻¹ (94% Be, by kinetic energy) gives +0.24.", "A plate's most nearly longitudinal thickness vibration has a coupling k² of up to 0.5%, with the plate's normal along [111]. Along it, the static permittivity with the cell held is 8.8, and the stiffness against stretching is 118 GPa. A shear thickness vibration's k² is up to 1.0%, with the normal along [110]. Its motion is along (x, y, z) = (0.00, 0.00, 1.00), with an e of 0.19 C/m² in size and a stiffness at zero field of 45.5 GPa. The static permittivity along that normal is 8.8.", "In a film that its substrate holds in the plane, the transverse coefficient e₃₁,f, which is the charge on its faces for a stretch in the plane, is up to 0.19 C/m² in size, with the film's normal along [001]. With that normal, e₃₁,f is −0.19 C/m² for a stretch along (x, y, z) = (0.71, 0.71, 0.00), against +0.19 for one across that. Of the −0.19, −0.59 comes from the electrons with the atoms held, and +0.40 from the atoms' shifts, to which the vibration at 420 cm⁻¹ (94% Be, by kinetic energy) gives +0.21. The harvesting figure e₃₁,f²/ε is up to 0.5 GPa, with the normal along [001], where the film's relative permittivity is 8.8.", "In size, the largest longitudinal d is 2.4 pC/N, along [111]. The largest voltage coefficient g of a plate with electrodes on its faces, which is d over the free crystal's permittivity, both along its normal, is 30.7 mV m/N, along [111]. The largest shear coefficient of any cut is 4.2 pC/N in size, with the field along [001], and the shear in the plane normal to the field. The crystal isn't polar, so an equal pressure on all sides gives no polarisation.", "The electrons' and the atoms' parts largely cancel, so e and the figures that follow from it are rough."]}, "run_times": {"this_property": ["r²SCAN DFPT Γ-point phonons, permittivity and Born charges with their ground state (8 atoms, 5×5×5 k-mesh, further k-points of its own for the field's response): 18 s on 16 vCPUs (AMD EPYC).", "r²SCAN single point with Berry-phase polarisation, 3 runs (8 atoms, 5×5×5 k-mesh): 14 to 26 s each on 4 vCPUs (AMD EPYC), summing to 65 s.", "Together these used 9.1 vCPU-minutes."]}}